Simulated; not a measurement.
{"formula": "ZnO", "space_group": "F-43m", "property": "core-level shift in X-ray photoemission", "of": {"line": "O 1s", "reference": "IrO₂, in space group 136"}, "method": {"name": "r²SCAN without spin–orbit coupling, with a core electron taken out of one atom in a supercell of 54 atoms, and the valence electrons relaxed (ΔSCF). Our own script subtracts the reference crystal's result", "program": "VASP 6.6.1, with our DFT code and pydefect 0.10.1 for a charged supercell's images", "known_error": "In our tests on 16 lines of oxides with a gap, 11 shifts were 0.4 to 1.5 eV above the measured ones, by 1.1 on average, and the others, which were Ti's and those of the narrow-gap Bi₂O₂Se, were up to 0.8 below them."}, "notes": ["The hole leaves the supercell charged. The screening part includes a correction of +0.54 eV for its periodic images, with the electrons' permittivity of 4.5 that our DFT code gives in r²SCAN.", "Counted from the valence band's top, as the known error's measurements of such crystals are too, a shift tells as much of that top as of the atom's charge. Counted from the Fermi level, as most spectra are, the line would lie higher by up to that top's real distance from the conduction band. The top is r²SCAN's, whose error differs between kinds of state, so a small shift between two crystals with unlike tops may be the functional's.", "A positive shift is a higher binding energy than the reference's. The initial-state part is from the level's depth in the ground state, and the screening part is positive where the hole is screened less well than in the reference. Satellites, vibrations and surfaces are left out.", "The level's depth is from the crystal's own cell, and the screening part from two runs of the supercell with the same settings, with the hole and without. There the hole's atom is a species of its own, and the others may have softer PAW files.", "The reference was calculated at its measured structure.", "The remaining notes are on the crystal's structure and ground state.", "A real form can lie above another if it is made at high pressure or temperature. DFT can also misrank two forms, as r²SCAN puts rutile above anatase, and hcp Co above bcc.", "The gap of an oxide of Zn, Cd, In or tetravalent Sn in r²SCAN is often half the real one."], "caution": "The crystal's structure or ground state is in some doubt; see the notes after the results.", "structure": {"cell": {"a": 4.553}, "sites": [["Zn", "4a", 0, 0, 0], ["O", "4c", 0.25, 0.25, 0.25]], "relaxed_in": "r²SCAN", "starting_structure": "a calculated one from the Materials Project"}, "values": {"binding_energy_from_the_valence_band_top_eV": 529.02, "binding_energy_shift_eV": -0.98, "initial_state_part_eV": -2.42, "screening_part_eV": 1.44, "counted_from": "the valence band's top", "reference_counted_from": "the Fermi level"}, "ground_state": {"method": "r²SCAN", "program": "our DFT code", "energy_above_hull_meV_per_atom": 9, "magnetic_order": "none"}, "notes_on_the_results": {"notes": ["The remaining notes are on the crystal's structure and ground state.", "The crystal lies 9 meV per atom above another structure of this formula, a measured one (COD 2300450) in space group P6_3mc."]}, "run_times": {"this_property": ["Our DFT code, r²SCAN DFPT permittivity and Born charges with their ground state (2 atoms, 11×11×11 k-mesh, 11×11×11 k-mesh for the density and further k-points of its own for the field's response): 15 s on 4 vCPUs (AMD EPYC).", "pydefect, image-charge correction: 1 s on 4 vCPUs (AMD EPYC).", "Its runs, timed or not, include those on its reference."]}}